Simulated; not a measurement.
{"material": "amorphous Nd₀.₇P₀.₃O₁.₈ on GaN", "family": "amorphous insulators on GaN and silicon carbide", "design": {"channel": "GaN", "host": "Nd", "guest": "P", "share": 0.3, "nitrogen": 0}, "what": "one periodic stack of amorphous Nd₀.₇P₀.₃O₁.₈ and GaN(0001), with two interfaces", "formula": "Ga120Nd25H18N120O74P11", "method": "Quenched from the melt with the learned potential PET-MAD, and partly relaxed in r²SCAN (our DFT code) with the channel's inner planes held. The barriers use this stack's line-up, HSE06 edges for the channel, and dielectric-dependent PBE0 edges for the vibrating glass. The channel is two mirrored halves, whose backs are capped with hydrogen and face each other across a gap.", "check_against_measurements": {"summary": "Barriers for holes were compared with 18 photoemission values from three groups, mostly of simple oxides on GaN. A change of insulator within one group's values was 0.63 eV off, against 1.03 eV for predicting no change, but among the metal oxides alone it was hardly better than predicting no change. Barriers for electrons failed the same check (1.6 eV off, no better than no change), and oxynitrides, the interface's own dipole and the other properties are unchecked.", "properties": {"barrier for holes": {"bar": "missed, with an error in a change of 0.63 eV, where 0.5 was allowed and predicting no change gives 1.03", "least_change_taken_as_resolved": "0.65 eV"}}, "failed": {"barrier for electrons": "an error in a change of 1.63 eV, against a bar of 0.50 and 1.60 for predicting no change"}}, "known_limit": "Against 12 measured cases on GaN and SiC, ten of this method's conduction edges were within about 0.8 eV, as often high as low. MgO's was about 3 eV too low, and that of an oxide of Al and Ti 1.5 eV too high. So a change in the barrier for electrons between insulators was no better than predicting none. Where our DFT code holds a lanthanide's 4f shell in the core, it uses pslibrary's PAW files with an added f projector. That projector was set by agreement with VASP, so a repeat in VASP isn't wholly independent.", "caveats": ["The learned potential treated Nd as La. DFT has Nd with its 4f shell in the core, so the edges leave out any 4f levels.", "By our own rule, a cell is partly crystallised if its cations' strongest Bragg peak is over half a perfect crystal's. Glassy ones have 0.15 to 0.4 of it, and some lie between.", "The hybrid's gaps of these glasses can miss those of real films by about 2 eV either way. Silica's is 9.9 eV against a measured 8.9 (Afanas'ev and Stesmans, 2000), and MgO's barriers on GaN are 2.3 eV for holes and 0.1 for electrons, against a measured 1.2 and 2.8 (Supardan and colleagues, 2019)."], "quench_ps": 13.8, "partly_crystallised": false, "strongest_bragg_peak_of_the_cations": 0.344, "barriers_ev": {"electrons": 3.628, "holes": -0.427}, "r2scan_gap_at_one_k_point_ev": 1.438, "largest_force_left_ev_angstrom": 0.537, "structure_from_learned_potential": {"lattice_angstrom": [[9.567, 5.524, 0.0], [-9.567, 5.524, 0.0], [0.0, 0.0, 46.447]], "sites_fractional": [["Ga", 0.9947, 0.4965, 0.6034], ["Ga", 0.1637, 0.8281, 0.6013], ["Ga", 0.9981, 0.9965, 0.5999], ["Ga", 0.1688, 0.3314, 0.5941], ["Ga", 0.3261, 0.6646, 0.6025], ["Ga", 0.3339, 0.1617, 0.6033], ["Ga", 0.496, 0.496, 0.6076], ["Ga", 0.6673, 0.8297, 0.6026], ["Ga", 0.5086, 0.0002, 0.6024], ["Ga", 0.665, 0.332, 0.6083], ["Ga", 0.834, 0.6646, 0.6068], ["Ga", 0.8346, 0.1658, 0.6016], ["N", 0.161, 0.6608, 0.5884], ["N", 0.3373, 0.9957, 0.5906], ["N", 0.169, 0.164, 0.5889], ["N", 0.3335, 0.5018, 0.5898], ["N", 0.4982, 0.8282, 0.5905], ["N", 0.498, 0.3306, 0.5919], ["N", 0.6643, 0.6616, 0.5919], ["N", 0.832, 0.9973, 0.5886], ["N", 0.6694, 0.1705, 0.59], ["N", 0.8277, 0.4968, 0.5909], ["N", 0.9981, 0.8296, 0.5894], ["N", 0.0006, 0.3302, 0.589], ["Ga", 0.1656, 0.6654, 0.5471], ["Ga", 0.3342, 0.9994, 0.5478], ["Ga", 0.1675, 0.1646, 0.5462], ["Ga", 0.3367, 0.5029, 0.5471], ["Ga", 0.5, 0.8329, 0.5478], ["Ga", 0.5011, 0.3339, 0.5492], ["Ga", 0.6669, 0.6653, 0.5491], ["Ga", 0.8326, 0.9995, 0.547], ["Ga", 0.6668, 0.1687, 0.548], ["Ga", 0.8314, 0.4995, 0.549], ["Ga", 0.9986, 0.8308, 0.5475], ["Ga", 0.9981, 0.3335, 0.5465], ["N", 0.0, 0.5, 0.5344], ["N", 0.1667, 0.8333, 0.5344], ["N", 0.0, 0.0, 0.5344], ["N", 0.1667, 0.3333, 0.5344], ["N", 0.3333, 0.6667, 0.5344], ["N", 0.3333, 0.1667, 0.5344], ["N", 0.5, 0.5, 0.5344], ["N", 0.6667, 0.8333, 0.5344], ["N", 0.5, 0.0, 0.5344], ["N", 0.6667, 0.3333, 0.5344], ["N", 0.8333, 0.6667, 0.5344], ["N", 0.8333, 0.1667, 0.5344], ["Ga", 0.0, 0.5, 0.4922], ["Ga", 0.1667, 0.8333, 0.4922], ["Ga", 0.0, 0.0, 0.4922], ["Ga", 0.1667, 0.3333, 0.4922], ["Ga", 0.3333, 0.6667, 0.4922], ["Ga", 0.3333, 0.1667, 0.4922], ["Ga", 0.5, 0.5, 0.4922], ["Ga", 0.6667, 0.8333, 0.4922], ["Ga", 0.5, 0.0, 0.4922], ["Ga", 0.6667, 0.3333, 0.4922], ["Ga", 0.8333, 0.6667, 0.4922], ["Ga", 0.8333, 0.1667, 0.4922], ["N", 0.1667, 0.6667, 0.4785], ["N", 0.3333, 1.0, 0.4785], ["N", 0.1667, 0.1667, 0.4785], ["N", 0.3333, 0.5, 0.4785], ["N", 0.5, 0.8333, 0.4785], ["N", 0.5, 0.3333, 0.4785], ["N", 0.6667, 0.6667, 0.4785], ["N", 0.8333, 1.0, 0.4785], ["N", 0.6667, 0.1667, 0.4785], ["N", 0.8333, 0.5, 0.4785], ["N", 0.0, 0.8333, 0.4785], ["N", 1.0, 0.3333, 0.4785], ["Ga", 0.1667, 0.6667, 0.4363], ["Ga", 0.3333, 1.0, 0.4363], ["Ga", 0.1667, 0.1667, 0.4363], ["Ga", 0.3333, 0.5, 0.4363], ["Ga", 0.5, 0.8333, 0.4363], ["Ga", 0.5, 0.3333, 0.4363], ["Ga", 0.6667, 0.6667, 0.4363], ["Ga", 0.8333, 1.0, 0.4363], ["Ga", 0.6667, 0.1667, 0.4363], ["Ga", 0.8333, 0.5, 0.4363], ["Ga", 0.0, 0.8333, 0.4363], ["Ga", 1.0, 0.3333, 0.4363], ["N", 0.0, 0.5, 0.4225], ["N", 0.1667, 0.8333, 0.4225], ["N", 0.0, 0.0, 0.4225], ["N", 0.1667, 0.3333, 0.4225], ["N", 0.3333, 0.6667, 0.4225], ["N", 0.3333, 0.1667, 0.4225], ["N", 0.5, 0.5, 0.4225], ["N", 0.6667, 0.8333, 0.4225], ["N", 0.5, 0.0, 0.4225], ["N", 0.6667, 0.3333, 0.4225], ["N", 0.8333, 0.6667, 0.4225], ["N", 0.8333, 0.1667, 0.4225], ["Ga", 0.0, 0.5, 0.3804], ["Ga", 0.1667, 0.8333, 0.3804], ["Ga", 0.0, 0.0, 0.3804], ["Ga", 0.1667, 0.3333, 0.3804], ["Ga", 0.3333, 0.6667, 0.3804], ["Ga", 0.3333, 0.1667, 0.3804], ["Ga", 0.5, 0.5, 0.3804], ["Ga", 0.6667, 0.8333, 0.3804], ["Ga", 0.5, 0.0, 0.3804], ["Ga", 0.6667, 0.3333, 0.3804], ["Ga", 0.8333, 0.6667, 0.3804], ["Ga", 0.8333, 0.1667, 0.3804], ["N", 0.1667, 0.6667, 0.3666], ["N", 0.3333, 1.0, 0.3666], ["N", 0.1667, 0.1667, 0.3666], ["N", 0.3333, 0.5, 0.3666], ["N", 0.5, 0.8333, 0.3666], ["N", 0.5, 0.3333, 0.3666], ["N", 0.6667, 0.6667, 0.3666], ["N", 0.8333, 1.0, 0.3666], ["N", 0.6667, 0.1667, 0.3666], ["N", 0.8333, 0.5, 0.3666], ["N", 0.0, 0.8333, 0.3666], ["N", 1.0, 0.3333, 0.3666], ["H", 0.3333, 1.0, 0.3447], ["H", 0.1667, 0.1667, 0.3447], ["H", 0.3333, 0.5, 0.3447], ["H", 0.5, 0.8333, 0.3447], ["H", 0.6667, 0.6667, 0.3447], ["H", 0.6667, 0.1667, 0.3447], ["H", 0.8333, 0.5, 0.3447], ["H", 0.0, 0.8333, 0.3447], ["H", 1.0, 0.3333, 0.3447], ["Ga", 0.0011, 0.4965, 0.0027], ["Ga", 0.1654, 0.8281, 0.0026], ["Ga", 0.9989, 0.9959, 0.9987], ["Ga", 0.1732, 0.3367, 0.9973], ["Ga", 0.3322, 0.6675, 0.001], ["Ga", 0.3315, 0.1639, 0.0074], ["Ga", 0.5055, 0.5015, 0.0012], ["Ga", 0.6686, 0.8357, 0.0003], ["Ga", 0.5063, 0.0055, 0.9966], ["Ga", 0.6697, 0.3314, 0.0037], ["Ga", 0.8346, 0.6649, 0.0022], ["Ga", 0.8376, 0.1668, 0.0007], ["N", 0.1673, 0.6643, 0.0159], ["N", 0.3343, 0.9974, 0.0131], ["N", 0.1656, 0.1667, 0.0134], ["N", 0.339, 0.5028, 0.0127], ["N", 0.4996, 0.8356, 0.0124], ["N", 0.4998, 0.332, 0.0144], ["N", 0.6688, 0.6679, 0.0142], ["N", 0.8354, 0.9986, 0.014], ["N", 0.6691, 0.1657, 0.0145], ["N", 0.8358, 0.4994, 0.0153], ["N", 0.0004, 0.8312, 0.0141], ["N", 0.0077, 0.3336, 0.014], ["Ga", 0.1669, 0.666, 0.0572], ["Ga", 0.3344, 0.9982, 0.0566], ["Ga", 0.1642, 0.1668, 0.0563], ["Ga", 0.3333, 0.5, 0.0557], ["Ga", 0.5002, 0.8341, 0.0554], ["Ga", 0.501, 0.3345, 0.0574], ["Ga", 0.6671, 0.6677, 0.0564], ["Ga", 0.8336, 0.9998, 0.0559], ["Ga", 0.667, 0.1654, 0.0563], ["Ga", 0.8345, 0.5005, 0.0571], ["Ga", 0.9999, 0.8337, 0.0563], ["Ga", 0.0011, 0.3329, 0.056], ["N", 0.0, 0.5, 0.0697], ["N", 0.1667, 0.8333, 0.0697], ["N", 0.0, 0.0, 0.0697], ["N", 0.1667, 0.3333, 0.0697], ["N", 0.3333, 0.6667, 0.0697], ["N", 0.3333, 0.1667, 0.0697], ["N", 0.5, 0.5, 0.0697], ["N", 0.6667, 0.8333, 0.0697], ["N", 0.5, 0.0, 0.0697], ["N", 0.6667, 0.3333, 0.0697], ["N", 0.8333, 0.6667, 0.0697], ["N", 0.8333, 0.1667, 0.0697], ["Ga", 0.0, 0.5, 0.1118], ["Ga", 0.1667, 0.8333, 0.1118], ["Ga", 0.0, 0.0, 0.1118], ["Ga", 0.1667, 0.3333, 0.1118], ["Ga", 0.3333, 0.6667, 0.1118], ["Ga", 0.3333, 0.1667, 0.1118], ["Ga", 0.5, 0.5, 0.1118], ["Ga", 0.6667, 0.8333, 0.1118], ["Ga", 0.5, 0.0, 0.1118], ["Ga", 0.6667, 0.3333, 0.1118], ["Ga", 0.8333, 0.6667, 0.1118], ["Ga", 0.8333, 0.1667, 0.1118], ["N", 0.1667, 0.6667, 0.1256], ["N", 0.3333, 1.0, 0.1256], ["N", 0.1667, 0.1667, 0.1256], ["N", 0.3333, 0.5, 0.1256], ["N", 0.5, 0.8333, 0.1256], ["N", 0.5, 0.3333, 0.1256], ["N", 0.6667, 0.6667, 0.1256], ["N", 0.8333, 1.0, 0.1256], ["N", 0.6667, 0.1667, 0.1256], ["N", 0.8333, 0.5, 0.1256], ["N", 0.0, 0.8333, 0.1256], ["N", 1.0, 0.3333, 0.1256], ["Ga", 0.1667, 0.6667, 0.1677], ["Ga", 0.3333, 1.0, 0.1677], ["Ga", 0.1667, 0.1667, 0.1677], ["Ga", 0.3333, 0.5, 0.1677], ["Ga", 0.5, 0.8333, 0.1677], ["Ga", 0.5, 0.3333, 0.1677], ["Ga", 0.6667, 0.6667, 0.1677], ["Ga", 0.8333, 1.0, 0.1677], ["Ga", 0.6667, 0.1667, 0.1677], ["Ga", 0.8333, 0.5, 0.1677], ["Ga", 0.0, 0.8333, 0.1677], ["Ga", 1.0, 0.3333, 0.1677], ["N", 0.0, 0.5, 0.1815], ["N", 0.1667, 0.8333, 0.1815], ["N", 0.0, 0.0, 0.1815], ["N", 0.1667, 0.3333, 0.1815], ["N", 0.3333, 0.6667, 0.1815], ["N", 0.3333, 0.1667, 0.1815], ["N", 0.5, 0.5, 0.1815], ["N", 0.6667, 0.8333, 0.1815], ["N", 0.5, 0.0, 0.1815], ["N", 0.6667, 0.3333, 0.1815], ["N", 0.8333, 0.6667, 0.1815], ["N", 0.8333, 0.1667, 0.1815], ["Ga", 0.0, 0.5, 0.2237], ["Ga", 0.1667, 0.8333, 0.2237], ["Ga", 0.0, 0.0, 0.2237], ["Ga", 0.1667, 0.3333, 0.2237], ["Ga", 0.3333, 0.6667, 0.2237], ["Ga", 0.3333, 0.1667, 0.2237], ["Ga", 0.5, 0.5, 0.2237], ["Ga", 0.6667, 0.8333, 0.2237], ["Ga", 0.5, 0.0, 0.2237], ["Ga", 0.6667, 0.3333, 0.2237], ["Ga", 0.8333, 0.6667, 0.2237], ["Ga", 0.8333, 0.1667, 0.2237], ["N", 0.1667, 0.6667, 0.2374], ["N", 0.3333, 1.0, 0.2374], ["N", 0.1667, 0.1667, 0.2374], ["N", 0.3333, 0.5, 0.2374], ["N", 0.5, 0.8333, 0.2374], ["N", 0.5, 0.3333, 0.2374], ["N", 0.6667, 0.6667, 0.2374], ["N", 0.8333, 1.0, 0.2374], ["N", 0.6667, 0.1667, 0.2374], ["N", 0.8333, 0.5, 0.2374], ["N", 0.0, 0.8333, 0.2374], ["N", 1.0, 0.3333, 0.2374], ["H", 0.3333, 1.0, 0.2594], ["H", 0.1667, 0.1667, 0.2594], ["H", 0.3333, 0.5, 0.2594], ["H", 0.5, 0.8333, 0.2594], ["H", 0.6667, 0.6667, 0.2594], ["H", 0.6667, 0.1667, 0.2594], ["H", 0.8333, 0.5, 0.2594], ["H", 0.0, 0.8333, 0.2594], ["H", 1.0, 0.3333, 0.2594], ["O", 0.0014, 0.0205, 0.8975], ["O", 0.1453, 0.6641, 0.9182], ["O", 0.0067, 0.9836, 0.9603], ["Nd", 0.657, 0.0073, 0.7442], ["P", 0.987, 0.3149, 0.7304], ["P", 0.2209, 0.7384, 0.6601], ["O", 0.3491, 0.8628, 0.8694], ["O", 0.7622, 0.5985, 0.8576], ["Nd", 0.0063, 0.832, 0.9231], ["Nd", 0.8212, 0.8534, 0.865], ["P", 0.1534, 0.0808, 0.658], ["O", 0.922, 0.8812, 0.7316], ["O", 0.2086, 0.3458, 0.9586], ["O", 0.4695, 0.5324, 0.8633], ["O", 0.3433, 0.8557, 0.6754], ["O", 0.4804, 0.9453, 0.7889], ["O", 0.7431, 0.7741, 0.9149], ["O", 0.9761, 0.4549, 0.6411], ["O", 0.3582, 0.2949, 0.8974], ["Nd", 0.1738, 0.0642, 0.7333], ["Nd", 0.9664, 0.0332, 0.7919], ["O", 0.4215, 0.1879, 0.838], ["O", 0.8409, 0.6698, 0.6459], ["Nd", 0.1344, 0.6873, 0.8522], ["Nd", 0.5444, 0.7492, 0.8078], ["Nd", 0.1376, 0.4145, 0.6678], ["O", 0.4505, 0.4828, 0.6447], ["O", 0.284, 0.6539, 0.9608], ["O", 0.6575, 0.3204, 0.7111], ["O", 0.547, 0.497, 0.9606], ["O", 0.2244, 0.4672, 0.8804], ["O", 0.2601, 0.9257, 0.7631], ["Nd", 0.4312, 0.3043, 0.7937], ["Nd", 0.9618, 0.2528, 0.8524], ["Nd", 0.3684, 0.477, 0.921], ["O", 0.1764, 0.2248, 0.6642], ["O", 0.3608, 0.2001, 0.7045], ["O", 0.2546, 0.8559, 0.8148], ["Nd", 0.839, 0.486, 0.6756], ["Nd", 0.5599, 0.3585, 0.8715], ["O", 0.6596, 0.9048, 0.8433], ["O", 0.1506, 0.7827, 0.9629], ["O", 0.5173, 0.0388, 0.9587], ["O", 0.2789, 0.6562, 0.642], ["O", 0.6072, 0.2509, 0.7645], ["P", 0.7, 0.0109, 0.654], ["O", 0.8523, 0.1827, 0.9624], ["O", 0.6773, 0.3653, 0.964], ["O", 0.5592, 0.758, 0.7315], ["Nd", 0.1969, 0.4396, 0.7911], ["O", 0.4984, 0.7329, 0.9198], ["O", 0.0358, 0.8177, 0.8706], ["O", 0.667, 0.4531, 0.8139], ["O", 0.9566, 0.3588, 0.7006], ["P", 0.6815, 0.4956, 0.9501], ["O", 0.7641, 0.7183, 0.8118], ["Nd", 0.5328, 0.0368, 0.8433], ["O", 0.0859, 0.4498, 0.7474], ["O", 0.1242, 0.6384, 0.6833], ["O", 0.2877, 0.7141, 0.7754], ["P", 0.1466, 0.6473, 0.9504], ["P", 0.316, 0.8624, 0.785], ["O", 0.6669, 0.8294, 0.9611], ["O", 0.2061, 0.1889, 0.7761], ["Nd", 0.0098, 0.1665, 0.932], ["O", 0.9225, 0.6158, 0.816], ["O", 0.9132, 0.2653, 0.9005], ["O", 0.5549, 0.1452, 0.8905], ["P", 0.6527, 0.83, 0.928], ["P", 0.6547, 0.3697, 0.7421], ["O", 0.9955, 0.0443, 0.8395], ["O", 0.0174, 0.0019, 0.6394], ["O", 0.1152, 0.9811, 0.6834], ["O", 0.8473, 0.2412, 0.7468], ["Nd", 0.716, 0.6926, 0.7501], ["O", 0.0489, 0.4643, 0.8267], ["O", 0.699, 0.9767, 0.9166], ["O", 0.2498, 0.3493, 0.8369], ["O", 0.2855, 0.098, 0.642], ["O", 0.7058, 0.0123, 0.6863], ["O", 0.2309, 0.9808, 0.9132], ["O", 0.8315, 0.1391, 0.6415], ["O", 0.4401, 0.5203, 0.7884], ["Nd", 0.2044, 0.0683, 0.8696], ["O", 0.7164, 0.6197, 0.7001], ["O", 0.8111, 0.6294, 0.9616], ["O", 0.754, 0.2379, 0.8346], ["O", 0.0498, 0.2204, 0.726], ["Nd", 0.8474, 0.8306, 0.6813], ["O", 0.1456, 0.7907, 0.6405], ["P", 0.7818, 0.5983, 0.8248], ["Nd", 0.3921, 0.9148, 0.9164], ["Nd", 0.337, 0.7156, 0.7226], ["O", 0.4659, 0.9692, 0.7225], ["O", 0.3126, 0.5193, 0.6993], ["Nd", 0.482, 0.1063, 0.6847], ["O", 0.5684, 0.0107, 0.6419], ["O", 0.7983, 0.493, 0.7504], ["O", 0.6933, 0.8731, 0.6429], ["O", 0.6842, 0.4775, 0.9182], ["O", 0.0174, 0.5161, 0.9621], ["O", 0.9717, 0.2311, 0.7983], ["O", 0.7307, 0.8978, 0.7772], ["Nd", 0.8493, 0.373, 0.7947], ["Nd", 0.7204, 0.2132, 0.927], ["O", 0.6488, 0.32, 0.6477], ["P", 0.3195, 0.4883, 0.8541], ["Nd", 0.4689, 0.4435, 0.6915], ["O", 0.3252, 0.6057, 0.8349], ["O", 0.5478, 0.4221, 0.7441]]}, "structure_after_r2scan": {"lattice_angstrom": [[9.567, 5.524, 0.0], [-9.567, 5.524, 0.0], [0.0, 0.0, 46.447]], "sites_fractional": [["Ga", 0.9959, 0.4939, 0.6059], ["Ga", 0.1632, 0.8267, 0.6025], ["Ga", 0.9973, 0.9939, 0.5986], ["Ga", 0.1677, 0.323, 0.6045], ["Ga", 0.3256, 0.6636, 0.6051], ["Ga", 0.3337, 0.1613, 0.6037], ["Ga", 0.5006, 0.4967, 0.6095], ["Ga", 0.6677, 0.8273, 0.6016], ["Ga", 0.5099, 0.9981, 0.6044], ["Ga", 0.6649, 0.3297, 0.609], ["Ga", 0.8351, 0.6647, 0.6068], ["Ga", 0.8366, 0.1658, 0.6012], ["N", 0.1616, 0.6597, 0.5895], ["N", 0.3387, 0.9951, 0.5918], ["N", 0.1694, 0.163, 0.5888], ["N", 0.3308, 0.4968, 0.5931], ["N", 0.4976, 0.8269, 0.5909], ["N", 0.499, 0.3296, 0.5922], ["N", 0.6656, 0.6604, 0.5912], ["N", 0.8316, 0.9962, 0.5878], ["N", 0.6687, 0.1672, 0.5905], ["N", 0.8292, 0.4947, 0.5917], ["N", 0.9995, 0.8279, 0.5889], ["N", 0.0055, 0.3298, 0.5906], ["Ga", 0.1655, 0.6648, 0.5482], ["Ga", 0.3344, 0.9995, 0.5487], ["Ga", 0.168, 0.1677, 0.5472], ["Ga", 0.3338, 0.4998, 0.5496], ["Ga", 0.4991, 0.8324, 0.5484], ["Ga", 0.5012, 0.334, 0.5498], ["Ga", 0.6667, 0.6645, 0.5491], ["Ga", 0.8325, 0.9996, 0.5467], ["Ga", 0.6664, 0.1682, 0.5485], ["Ga", 0.8322, 0.4991, 0.5497], ["Ga", 0.999, 0.8306, 0.5475], ["Ga", 0.0017, 0.3341, 0.5484], ["N", 0.0, 0.5, 0.5344], ["N", 0.1667, 0.8333, 0.5344], ["N", 0.0, 0.0, 0.5344], ["N", 0.1667, 0.3333, 0.5344], ["N", 0.3333, 0.6667, 0.5344], ["N", 0.3333, 0.1667, 0.5344], ["N", 0.5, 0.5, 0.5344], ["N", 0.6667, 0.8333, 0.5344], ["N", 0.5, 0.0, 0.5344], ["N", 0.6667, 0.3333, 0.5344], ["N", 0.8333, 0.6667, 0.5344], ["N", 0.8333, 0.1667, 0.5344], ["Ga", 0.0, 0.5, 0.4922], ["Ga", 0.1667, 0.8333, 0.4922], ["Ga", 0.0, 0.0, 0.4922], ["Ga", 0.1667, 0.3333, 0.4922], ["Ga", 0.3333, 0.6667, 0.4922], ["Ga", 0.3333, 0.1667, 0.4922], ["Ga", 0.5, 0.5, 0.4922], ["Ga", 0.6667, 0.8333, 0.4922], ["Ga", 0.5, 0.0, 0.4922], ["Ga", 0.6667, 0.3333, 0.4922], ["Ga", 0.8333, 0.6667, 0.4922], ["Ga", 0.8333, 0.1667, 0.4922], ["N", 0.1667, 0.6667, 0.4785], ["N", 0.3333, 1.0, 0.4785], ["N", 0.1667, 0.1667, 0.4785], ["N", 0.3333, 0.5, 0.4785], ["N", 0.5, 0.8333, 0.4785], ["N", 0.5, 0.3333, 0.4785], ["N", 0.6667, 0.6667, 0.4785], ["N", 0.8333, 1.0, 0.4785], ["N", 0.6667, 0.1667, 0.4785], ["N", 0.8333, 0.5, 0.4785], ["N", 0.0, 0.8333, 0.4785], ["N", 1.0, 0.3333, 0.4785], ["Ga", 0.1667, 0.6667, 0.4363], ["Ga", 0.3333, 1.0, 0.4363], ["Ga", 0.1667, 0.1667, 0.4363], ["Ga", 0.3333, 0.5, 0.4363], ["Ga", 0.5, 0.8333, 0.4363], ["Ga", 0.5, 0.3333, 0.4363], ["Ga", 0.6667, 0.6667, 0.4363], ["Ga", 0.8333, 1.0, 0.4363], ["Ga", 0.6667, 0.1667, 0.4363], ["Ga", 0.8333, 0.5, 0.4363], ["Ga", 0.0, 0.8333, 0.4363], ["Ga", 1.0, 0.3333, 0.4363], ["N", 0.0, 0.5, 0.4225], ["N", 0.1667, 0.8333, 0.4225], ["N", 0.0, 0.0, 0.4225], ["N", 0.1667, 0.3333, 0.4225], ["N", 0.3333, 0.6667, 0.4225], ["N", 0.3333, 0.1667, 0.4225], ["N", 0.5, 0.5, 0.4225], ["N", 0.6667, 0.8333, 0.4225], ["N", 0.5, 0.0, 0.4225], ["N", 0.6667, 0.3333, 0.4225], ["N", 0.8333, 0.6667, 0.4225], ["N", 0.8333, 0.1667, 0.4225], ["Ga", 0.0, 0.5, 0.3804], ["Ga", 0.1667, 0.8333, 0.3804], ["Ga", 0.0, 0.0, 0.3804], ["Ga", 0.1667, 0.3333, 0.3804], ["Ga", 0.3333, 0.6667, 0.3804], ["Ga", 0.3333, 0.1667, 0.3804], ["Ga", 0.5, 0.5, 0.3804], ["Ga", 0.6667, 0.8333, 0.3804], ["Ga", 0.5, 0.0, 0.3804], ["Ga", 0.6667, 0.3333, 0.3804], ["Ga", 0.8333, 0.6667, 0.3804], ["Ga", 0.8333, 0.1667, 0.3804], ["N", 0.1667, 0.6667, 0.3666], ["N", 0.3333, 1.0, 0.3666], ["N", 0.1667, 0.1667, 0.3666], ["N", 0.3333, 0.5, 0.3666], ["N", 0.5, 0.8333, 0.3666], ["N", 0.5, 0.3333, 0.3666], ["N", 0.6667, 0.6667, 0.3666], ["N", 0.8333, 1.0, 0.3666], ["N", 0.6667, 0.1667, 0.3666], ["N", 0.8333, 0.5, 0.3666], ["N", 0.0, 0.8333, 0.3666], ["N", 1.0, 0.3333, 0.3666], ["H", 0.3333, 1.0, 0.3447], ["H", 0.1667, 0.1667, 0.3447], ["H", 0.3333, 0.5, 0.3447], ["H", 0.5, 0.8333, 0.3447], ["H", 0.6667, 0.6667, 0.3447], ["H", 0.6667, 0.1667, 0.3447], ["H", 0.8333, 0.5, 0.3447], ["H", 0.0, 0.8333, 0.3447], ["H", 1.0, 0.3333, 0.3447], ["Ga", 0.0004, 0.4979, 0.0015], ["Ga", 0.1625, 0.8295, 0.0023], ["Ga", 0.9961, 0.9978, 0.9983], ["Ga", 0.1717, 0.3384, 0.9963], ["Ga", 0.331, 0.6708, 0.0002], ["Ga", 0.3306, 0.1648, 0.0054], ["Ga", 0.5033, 0.5031, 0.9999], ["Ga", 0.6665, 0.837, 0.9993], ["Ga", 0.5037, 0.0065, 0.9952], ["Ga", 0.6682, 0.3325, 0.002], ["Ga", 0.8328, 0.666, 0.0008], ["Ga", 0.8352, 0.1674, 0.9998], ["N", 0.1654, 0.6654, 0.0158], ["N", 0.332, 0.9982, 0.0131], ["N", 0.1654, 0.1686, 0.013], ["N", 0.3378, 0.505, 0.0123], ["N", 0.4985, 0.8377, 0.0124], ["N", 0.499, 0.3335, 0.0138], ["N", 0.6673, 0.6688, 0.0136], ["N", 0.8322, 0.9993, 0.014], ["N", 0.667, 0.1674, 0.0139], ["N", 0.8347, 0.5006, 0.0145], ["N", 0.9972, 0.832, 0.014], ["N", 0.0062, 0.335, 0.0136], ["Ga", 0.1666, 0.666, 0.0568], ["Ga", 0.3342, 0.9986, 0.0559], ["Ga", 0.1645, 0.1671, 0.0556], ["Ga", 0.3332, 0.5004, 0.055], ["Ga", 0.5, 0.8346, 0.0548], ["Ga", 0.5008, 0.3344, 0.0566], ["Ga", 0.667, 0.6678, 0.0557], ["Ga", 0.833, 0.9998, 0.0555], ["Ga", 0.6666, 0.1657, 0.0555], ["Ga", 0.8344, 0.5006, 0.0563], ["Ga", 0.9991, 0.8335, 0.0559], ["Ga", 0.001, 0.3332, 0.0554], ["N", 0.0, 0.5, 0.0697], ["N", 0.1667, 0.8333, 0.0697], ["N", 0.0, 0.0, 0.0697], ["N", 0.1667, 0.3333, 0.0697], ["N", 0.3333, 0.6667, 0.0697], ["N", 0.3333, 0.1667, 0.0697], ["N", 0.5, 0.5, 0.0697], ["N", 0.6667, 0.8333, 0.0697], ["N", 0.5, 0.0, 0.0697], ["N", 0.6667, 0.3333, 0.0697], ["N", 0.8333, 0.6667, 0.0697], ["N", 0.8333, 0.1667, 0.0697], ["Ga", 0.0, 0.5, 0.1118], ["Ga", 0.1667, 0.8333, 0.1118], ["Ga", 0.0, 0.0, 0.1118], ["Ga", 0.1667, 0.3333, 0.1118], ["Ga", 0.3333, 0.6667, 0.1118], ["Ga", 0.3333, 0.1667, 0.1118], ["Ga", 0.5, 0.5, 0.1118], ["Ga", 0.6667, 0.8333, 0.1118], ["Ga", 0.5, 0.0, 0.1118], ["Ga", 0.6667, 0.3333, 0.1118], ["Ga", 0.8333, 0.6667, 0.1118], ["Ga", 0.8333, 0.1667, 0.1118], ["N", 0.1667, 0.6667, 0.1256], ["N", 0.3333, 1.0, 0.1256], ["N", 0.1667, 0.1667, 0.1256], ["N", 0.3333, 0.5, 0.1256], ["N", 0.5, 0.8333, 0.1256], ["N", 0.5, 0.3333, 0.1256], ["N", 0.6667, 0.6667, 0.1256], ["N", 0.8333, 1.0, 0.1256], ["N", 0.6667, 0.1667, 0.1256], ["N", 0.8333, 0.5, 0.1256], ["N", 0.0, 0.8333, 0.1256], ["N", 1.0, 0.3333, 0.1256], ["Ga", 0.1667, 0.6667, 0.1677], ["Ga", 0.3333, 1.0, 0.1677], ["Ga", 0.1667, 0.1667, 0.1677], ["Ga", 0.3333, 0.5, 0.1677], ["Ga", 0.5, 0.8333, 0.1677], ["Ga", 0.5, 0.3333, 0.1677], ["Ga", 0.6667, 0.6667, 0.1677], ["Ga", 0.8333, 1.0, 0.1677], ["Ga", 0.6667, 0.1667, 0.1677], ["Ga", 0.8333, 0.5, 0.1677], ["Ga", 0.0, 0.8333, 0.1677], ["Ga", 1.0, 0.3333, 0.1677], ["N", 0.0, 0.5, 0.1815], ["N", 0.1667, 0.8333, 0.1815], ["N", 0.0, 0.0, 0.1815], ["N", 0.1667, 0.3333, 0.1815], ["N", 0.3333, 0.6667, 0.1815], ["N", 0.3333, 0.1667, 0.1815], ["N", 0.5, 0.5, 0.1815], ["N", 0.6667, 0.8333, 0.1815], ["N", 0.5, 0.0, 0.1815], ["N", 0.6667, 0.3333, 0.1815], ["N", 0.8333, 0.6667, 0.1815], ["N", 0.8333, 0.1667, 0.1815], ["Ga", 0.0, 0.5, 0.2237], ["Ga", 0.1667, 0.8333, 0.2237], ["Ga", 0.0, 0.0, 0.2237], ["Ga", 0.1667, 0.3333, 0.2237], ["Ga", 0.3333, 0.6667, 0.2237], ["Ga", 0.3333, 0.1667, 0.2237], ["Ga", 0.5, 0.5, 0.2237], ["Ga", 0.6667, 0.8333, 0.2237], ["Ga", 0.5, 0.0, 0.2237], ["Ga", 0.6667, 0.3333, 0.2237], ["Ga", 0.8333, 0.6667, 0.2237], ["Ga", 0.8333, 0.1667, 0.2237], ["N", 0.1667, 0.6667, 0.2374], ["N", 0.3333, 1.0, 0.2374], ["N", 0.1667, 0.1667, 0.2374], ["N", 0.3333, 0.5, 0.2374], ["N", 0.5, 0.8333, 0.2374], ["N", 0.5, 0.3333, 0.2374], ["N", 0.6667, 0.6667, 0.2374], ["N", 0.8333, 1.0, 0.2374], ["N", 0.6667, 0.1667, 0.2374], ["N", 0.8333, 0.5, 0.2374], ["N", 0.0, 0.8333, 0.2374], ["N", 1.0, 0.3333, 0.2374], ["H", 0.3333, 1.0, 0.2594], ["H", 0.1667, 0.1667, 0.2594], ["H", 0.3333, 0.5, 0.2594], ["H", 0.5, 0.8333, 0.2594], ["H", 0.6667, 0.6667, 0.2594], ["H", 0.6667, 0.1667, 0.2594], ["H", 0.8333, 0.5, 0.2594], ["H", 0.0, 0.8333, 0.2594], ["H", 1.0, 0.3333, 0.2594], ["O", 0.9976, 0.026, 0.8982], ["O", 0.1454, 0.6777, 0.9179], ["O", 0.9941, 0.9878, 0.9602], ["Nd", 0.7126, 0.017, 0.7356], ["P", 0.9557, 0.3439, 0.7342], ["P", 0.2238, 0.7541, 0.6621], ["O", 0.3201, 0.9055, 0.866], ["O", 0.7365, 0.6197, 0.858], ["Nd", 0.9989, 0.8408, 0.9229], ["Nd", 0.8188, 0.8733, 0.8651], ["P", 0.1455, 0.1093, 0.6547], ["O", 0.9308, 0.8998, 0.7301], ["O", 0.2041, 0.3493, 0.9578], ["O", 0.4524, 0.5329, 0.8659], ["O", 0.3352, 0.8811, 0.6781], ["O", 0.4595, 0.9512, 0.7954], ["O", 0.7394, 0.7909, 0.914], ["O", 0.9792, 0.4601, 0.6437], ["O", 0.3453, 0.2917, 0.8972], ["Nd", 0.1843, 0.0508, 0.7335], ["Nd", 0.9703, 0.0646, 0.7929], ["O", 0.4095, 0.1999, 0.838], ["O", 0.8466, 0.6796, 0.6455], ["Nd", 0.1179, 0.7081, 0.8491], ["Nd", 0.5429, 0.7684, 0.8056], ["Nd", 0.1099, 0.4164, 0.6781], ["O", 0.4876, 0.4927, 0.6474], ["O", 0.2832, 0.6691, 0.9608], ["O", 0.6489, 0.3449, 0.7134], ["O", 0.5393, 0.4952, 0.9596], ["O", 0.2123, 0.4777, 0.8815], ["O", 0.2767, 0.9104, 0.7549], ["Nd", 0.4166, 0.3209, 0.7946], ["Nd", 0.9706, 0.2757, 0.8524], ["Nd", 0.3592, 0.4763, 0.9192], ["O", 0.1589, 0.2554, 0.6494], ["O", 0.3623, 0.2183, 0.7048], ["O", 0.2002, 0.8194, 0.8053], ["Nd", 0.8224, 0.4963, 0.6758], ["Nd", 0.5465, 0.3668, 0.8707], ["O", 0.6443, 0.9115, 0.8439], ["O", 0.1331, 0.7825, 0.9633], ["O", 0.5058, 0.044, 0.9579], ["O", 0.2922, 0.6804, 0.6446], ["O", 0.5799, 0.2714, 0.7671], ["P", 0.7089, 0.006, 0.6533], ["O", 0.8456, 0.1813, 0.9618], ["O", 0.6765, 0.3677, 0.9623], ["O", 0.5793, 0.7657, 0.7279], ["Nd", 0.1923, 0.4792, 0.7935], ["O", 0.485, 0.726, 0.9185], ["O", 0.0163, 0.8205, 0.8722], ["O", 0.6467, 0.4532, 0.8176], ["O", 0.9257, 0.3986, 0.7056], ["P", 0.675, 0.4967, 0.9486], ["O", 0.7401, 0.7164, 0.8089], ["Nd", 0.5388, 0.0563, 0.8435], ["O", 0.0558, 0.4684, 0.7528], ["O", 0.1292, 0.6515, 0.6851], ["O", 0.3206, 0.7236, 0.7729], ["P", 0.1437, 0.6567, 0.9499], ["P", 0.3113, 0.8566, 0.7825], ["O", 0.6466, 0.8225, 0.9606], ["O", 0.1972, 0.1657, 0.7737], ["Nd", 0.0078, 0.1738, 0.9316], ["O", 0.9001, 0.6215, 0.8187], ["O", 0.9049, 0.2583, 0.9007], ["O", 0.5474, 0.1527, 0.891], ["P", 0.6362, 0.83, 0.9272], ["P", 0.6417, 0.3899, 0.7449], ["O", 0.9918, 0.065, 0.8404], ["O", 0.0132, 0.9997, 0.638], ["O", 0.1052, 0.0454, 0.6844], ["O", 0.8183, 0.2561, 0.7506], ["Nd", 0.7358, 0.7111, 0.7506], ["O", 0.0413, 0.4879, 0.8281], ["O", 0.6676, 0.975, 0.9172], ["O", 0.2344, 0.3718, 0.8362], ["O", 0.282, 0.1181, 0.6432], ["O", 0.7422, 0.0016, 0.6846], ["O", 0.2257, 0.9872, 0.9166], ["O", 0.8343, 0.1379, 0.6406], ["O", 0.4234, 0.5299, 0.7914], ["Nd", 0.2068, 0.0679, 0.8716], ["O", 0.7314, 0.6314, 0.7005], ["O", 0.8047, 0.6317, 0.9603], ["O", 0.7548, 0.252, 0.837], ["O", 0.0166, 0.2535, 0.7232], ["Nd", 0.8534, 0.8418, 0.6804], ["O", 0.1445, 0.7997, 0.6417], ["P", 0.7577, 0.6047, 0.8259], ["Nd", 0.3848, 0.9248, 0.9133], ["Nd", 0.3694, 0.7549, 0.7211], ["O", 0.5208, 0.0012, 0.7191], ["O", 0.3121, 0.5374, 0.7008], ["Nd", 0.4927, 0.1356, 0.6856], ["O", 0.5731, 0.0064, 0.645], ["O", 0.7857, 0.5079, 0.7551], ["O", 0.6977, 0.8682, 0.6412], ["O", 0.6748, 0.4807, 0.9168], ["O", 0.0189, 0.5195, 0.9612], ["O", 0.9776, 0.2622, 0.7986], ["O", 0.7391, 0.9137, 0.776], ["Nd", 0.8386, 0.387, 0.7974], ["Nd", 0.713, 0.2104, 0.926], ["O", 0.6492, 0.3129, 0.6484], ["P", 0.31, 0.5056, 0.8551], ["Nd", 0.4754, 0.4719, 0.696], ["O", 0.3255, 0.6322, 0.8375], ["O", 0.5443, 0.4548, 0.7454]]}, "definitions": "The barrier for holes is the channel's valence edge less the insulator's, and that for electrons is the insulator's conduction edge less the channel's. By our own rule, the glass's valence edge passes over one filled level for every 20 anions, which in oxides usually puts it 0.2 to 0.7 eV under the highest, and with nitrogen can put it further. Its conduction edge passes over up to as many empty levels that are spread over fewer than ten atoms.", "run_times": ["r²SCAN and HSE06 on the channel's crystal in our DFT code (4 atoms): 11 s on 16 vCPUs (Intel Xeon).", "melt, quench and vibrations of the glass with PET-MAD, 6 runs (101 atoms): 1,680 to 4,231 s each on 4 vCPUs (AMD EPYC).", "r²SCAN relaxation of the glass in our DFT code, 6 runs (101 atoms): 338 to 724 s each on 16 vCPUs (Intel Xeon).", "levels of the glass in our DFT code, once with HSE06 and twice with dielectric-dependent PBE0, 6 runs (101 atoms): 313 to 523 s each on 16 vCPUs (Intel Xeon).", "melt and quench of the insulator on the channel with PET-MAD, 10 runs (278 atoms): 534 to 1,595 s each on 16 vCPUs (AMD EPYC, Intel Xeon).", "r²SCAN relaxation of the stack in our DFT code, 10 runs (368 atoms): 575 to 1,674 s each on 16 vCPUs (Intel Xeon)."]}